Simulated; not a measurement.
{"formula": "MnNi2", "space_group": "C2/m", "property": "magnetic ground state among collinear orders", "method": {"name": "r²SCAN", "program": "dft", "known_error": "On metals of V to Ni other than oxides and halides in our tests, it told rightly whether a magnet has a net moment or is an antiferromagnet in 82 of 96, made strong magnets' net moments 14% too large on average, and gave moments to 13 of 22 that have no magnetic order. Its competing phases and elements may have used any of our builds. Put on one zero, their energies agreed within 0.13 meV per atom in nine of ten, but about one magnetic run in fifty ended in another state."}, "notes": ["The moments are spins alone, and a site's is that within a sphere whose radius is about 0.4 of its atom's shortest bond.", "A label such as Ni1 counts that element's sites, in the structure's order.", "Moments that are too large can reverse the polarisation's sign, as they do in iron.", "In our tests r²SCAN made most magnetic metals' net moments too large, a few by over half. A weak moment can be several times too large, and even a large one may not be real.", "r²SCAN's large moments on Mn made several metals' volumes over 5% too large in our tests."], "caution": "Some of these results are doubtful; see the notes after them.", "values": {"magnetic_order": "ferromagnetic", "kind_of_order_is_decided_in_this_method": true, "net_moment_μB_per_formula_unit": 5.04, "magnetisation_T": 1.69, "site_moments_μB": {"Mn": 3.58, "Ni1": 0.75, "Ni2": 0.86, "Ni3": 0.74}, "spin_polarisation_at_fermi_level_percent": -35, "list_of_orders": [{"order": "parallel spins", "energy_meV_per_magnetic_atom": 0}, {"order": "spins opposed in all of the Mn–Mn pairs at 2.72 Å, none at 3.39 Å and none at 3.48 Å", "energy_meV_per_magnetic_atom": 18.3}, {"order": "spins opposed in all of the Mn–Mn pairs at 2.72 Å, none at 3.39 Å and all at 3.48 Å", "energy_meV_per_magnetic_atom": 44}, {"order": "spins opposed in all of the Mn–Mn pairs at 2.72 Å, all at 3.39 Å and none at 3.48 Å", "energy_meV_per_magnetic_atom": 54}]}, "structure": {"cell": {"a": 7.82, "b": 3.672, "c": 5.005, "beta": 105.25}, "sites": [["Mn", "4i", 0.3445, 0, 0.1798], ["Ni", "2a", 0, 0, 0], ["Ni", "2c", 0, 0, 0.5], ["Ni", "4i", 0.3267, 0, 0.6661]], "relaxed_in": "r²SCAN", "starting_structure": "a calculated one from the Alexandria database"}, "ground_state": {"method": "r²SCAN", "program": "dft", "energy_above_hull_meV_per_atom": 54}, "notes_on_the_results": {"notes": ["By their coarse meshes of k-points, the list's energies can be several meV off.", "The polarisation is averaged over about 0.1 eV, and is negative since it favours the minority spin.", "This is the lowest state found from 14 collinear starts. The list's distances and energies, per Mn or Ni atom, are from rougher runs with fewer k-points, on the structure relaxed from parallel spins. With the two compared states relaxed and with the full k-points, the best other state lies 8.3 meV per Mn or Ni atom higher. The list leaves out further states, from +56 up.", "The best other state, which lay at +18.3 meV per Mn or Ni atom in the rougher runs, has relaxed into a structure that differs from the ground state's by a strain of up to 3.5% and shifts of up to 0.05 Å. A start with parallel spins that is relaxed from there reaches no clearly lower form."]}}